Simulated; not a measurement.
{"formula": "V4Pd5", "space_group": "I4/mmm", "property": "magnetic moments under pressure", "method": {"name": "r²SCAN, from cells of slightly less and more volume with the shape and atoms relaxed, at 0 K", "program": "dft", "known_error": "In our tests of r²SCAN on three strongly magnetic metals, the net moment's fall with pressure was within 12% of the measured one in two of them, but three times too small in YFe₂, and in 29 crystals whose d ln m/d ln V was 1 or more, another meta-GGA found no magnetic order in half, and typically differed by a factor of two in the rest."}, "notes": ["r²SCAN can give V, Cr or Mn moments that are too large, or that the real metal lacks, and may then make it far too soft. In one test, on ten metals in which a third or more of the atoms were of those elements and had at least 1 μB, three bulk moduli were 24 to 43% below the measured ones, and the rest within 18%.", "The remaining notes are on the crystal's structure and ground state.", "r²SCAN can give a metal moments that are too large, or that the real one lacks, and can choose the wrong order.", "r²SCAN's large moments on V made several metals' volumes over 5% too large in our tests."], "caution": "The crystal's structure or ground state is in some doubt; see the notes after the results.", "structure": {"cell": {"a": 8.263, "c": 3.806}, "sites": [["V", "8i", 0.3355, 0, 0], ["Pd", "2a", 0, 0, 0], ["Pd", "8h", 0.3318, 0.3318, 0]], "relaxed_in": "r²SCAN", "starting_structure": "a calculated one from the Alexandria database"}, "values": {"log_moment_slope_with_log_volume": 2.72, "hydrostatic_bulk_modulus_GPa": 165}, "ground_state": {"method": "r²SCAN", "program": "dft", "energy_above_hull_meV_per_atom": 42, "magnetic_order": "antiferromagnetic"}, "notes_on_the_results": {"notes": ["With 2% less and more volume (steps of 0.02 in ln V), and the shape and atoms relaxed, in the same magnetic order, the pressure changes by +3.48 and −3.12 GPa, which is a bulk modulus of 165 GPa. Each 1% of volume changes a by 0.31% and c by 0.38%.", "The integral of the spin density's size, which is 0.80 μB per atom, changes by −5.48% when squeezed and by +5.41% when stretched, so d ln m/d ln V is 2.72.", "The remaining notes are on the crystal's structure and ground state.", "A non-collinear magnetic order, of which none was calculated, is likely to be lower.", "In its magnetic order, a distortion shifts atoms by up to 0.02 Å, which is averaged out in the structure that is given."]}, "run_times": {"this_property": ["r²SCAN relaxation in a fixed cell, 7 runs (18 atoms, 324 k-points, spin-polarised): from 72 s (2 steps) to 2.2 min (4 steps) on 16 vCPUs (AMD EPYC), summing to 11 min."]}}